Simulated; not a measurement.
{"formula": "CrMn2InN", "space_group": "P4/mmm", "property": "electric field gradients and quadrupole couplings", "method": {"name": "r²SCAN", "program": "dft", "known_error": "In our tests on 74 crystals, none a known magnet or with a U, 83 quadrupole couplings lay typically 10% from the measured ones, but small ones can be far off, and in four salts with nearly degenerate d orbitals Fe's Mössbauer splittings were mostly 1.6 to 3 times too large."}, "notes": ["The gradients are for atoms at rest. Vzz is the tensor's principal value of largest size. A coupling is the size of eQVzz/h, for the isotope's tabulated quadrupole moment Q (Stone, IAEA, INDC(NDS)-0833, 2021).", "Spin–orbit coupling is left out, which can move the gradients at and beside In. In our tests it moved some heavy elements' by next to nothing, and Bi's in Bi₂Se₃ by over half.", "The gradients are those of the magnetic state, whose order, uneven filling of the orbitals or slight distortion can give a site a gradient or an asymmetry that the structure's symmetry forbids. Where it makes a site's atoms differ, the largest is given. An NQR line leaves out the hyperfine field of that order, which would split it.", "The remaining notes are on the crystal's structure and ground state.", "A non-collinear magnetic order, of which none was calculated, may be lower.", "r²SCAN can give a metal moments that are too large, or that the real one lacks, and can choose the wrong order.", "r²SCAN's large moments on Mn made several metals' volumes over 5% too large in our tests."], "caution": "Some of these results are doubtful; see the notes after them.", "values": {"sites": {"Cr": {"Vzz_1e21_V_per_m2": -5.04, "asymmetry": 0.0, "isotope": "53Cr", "quadrupole_coupling_size_MHz": 18.3, "highest_NQR_line_MHz": 9.14}, "Mn": {"Vzz_1e21_V_per_m2": -5.32, "asymmetry": 0.41, "isotope": "55Mn", "quadrupole_coupling_size_MHz": 42.5, "highest_NQR_line_MHz": 12.4}, "In": {"Vzz_1e21_V_per_m2": 5.94, "asymmetry": 0.0, "Vzz_axis": "along c", "isotope": "115In", "quadrupole_coupling_size_MHz": 111, "highest_NQR_line_MHz": 18.5}, "N": {"Vzz_1e21_V_per_m2": -1.7, "asymmetry": 0.0, "isotope": "14N", "quadrupole_coupling_size_MHz": 0.84, "highest_NQR_line_MHz": 0.63}}}, "structure": {"cell": {"a": 4.082, "c": 4.048}, "sites": [["Cr", "1a", 0, 0, 0], ["Mn", "2e", 0, 0.5, 0.5], ["In", "1c", 0.5, 0.5, 0], ["N", "1b", 0, 0, 0.5]], "relaxed_in": "r²SCAN", "starting_structure": "a calculated one from the Alexandria database"}, "ground_state": {"method": "r²SCAN", "program": "dft", "energy_above_hull_meV_per_atom": 52, "magnetic_order": "antiferromagnetic"}, "notes_on_the_results": {"notes": ["By Löwdin's projections, In's p orbital along the axis of Vzz holds 0.91 electrons, and the two across it 0.96 each on average. These counts move charge from anions to cations, so they compare only between sites with like neighbours, and to about 0.03 electron. In our tests an imbalance of under 0.2 electron followed the gradient poorly.", "At Cr, Mn and N, a coarser mesh of k-points may change the gradient by up to a quarter, or by 0.04 × 10²¹ V/m² where it is small.", "The remaining notes are on the crystal's structure and ground state.", "In its magnetic order, a distortion shifts atoms by up to 0.05 Å, which is averaged out in the structure that is given."]}, "run_times": {"this_property": ["r²SCAN single point with electric field gradients, 2 runs (10 atoms, spin-polarised): 51 s (1,352 k-points) and 2.0 min (2,744 k-points) on 16 vCPUs (Intel Xeon).", "r²SCAN single point (10 atoms, 648 k-points, spin-polarised): 2.3 min on 4 vCPUs (Intel Xeon).", "Together these used 55 vCPU-minutes."]}}